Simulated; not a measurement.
{"material": "amorphous SiO₂/largely crystalline HfO₂ with an oxide layer of 75% Ce and 25% Nb", "family": "dipole layers between amorphous silica and largely crystalline hafnia", "design": {"dopant": "Nb", "codopant": "Ce", "share": 75}, "added_cations_1e14_per_cm2": {"Ce": 5.44, "Nb": 1.81}, "method": "Learned potentials made this structure. NEP89 quenched the two films, and PET-MAD relaxed them, and then, with every mass set to 25 u, melted the middle of the stack at 5000 K, held it at 3200 K for 4.5 ps, cooled it to 1400 K in 9 ps and then to 100 K, and relaxed it. r²SCAN at 500 eV (PAW, Γ point, dipole correction) then relaxed it for up to 12 steps, towards 0.12 eV/Å. Atoms tagged 0 stayed where the potentials put them, and those tagged 2 moved as one body. The undoped stacks' and crystalline oxides' values were calculated beforehand in the DFT code, with the same PAW files. A threshold shift is the vacuum step of a blank, which is the same stack with a layer of HfO₂, less this stack's.", "check_against_measurements": "This method missed its check: for six elements, differences between mean shifts were 0.32 V off, where 0.25 was allowed and predicting no change gives 0.44. That supports a large change's direction, and not its size. The other quantities are unchecked. No measured shift was compared for Ce. No measured shift was compared for Nb.", "limits": "There is no silicon channel, gate metal or fixed charge, and the layer was put at the interface by hand. The potentials have no explicit long-range electrostatics. PET-MAD's energies favour large dipoles more than r²SCAN's do, so it probably exaggerates differences between layers. The slab's free faces can set its gap. The melt's height is fixed by an assumed volume for each oxide, which the added thickness mostly repeats.", "note": "This is one small glass. Its step scatters from glass to glass by 0.6 to 1.2 V, depending on the layer, so only the mean of many is a prediction. A state's shares are as the DFT code divides it among the atoms, and another division would give other shares.", "zero_of_the_shifts": "The blank only adds HfO₂ to HfO₂, which should shift nothing, yet its vacuum step lies 0.26 ± 0.05 V from that of the stack with no layer, for an unknown cause. So the zero of these shifts is unsure by about that much, and those from the blank were mostly more negative than the measured ones.", "threshold_shift_of_all_cells_V": {"mean": -0.548, "standard_error": 0.058, "cells": 121, "mean_from_the_stack_with_no_layer": -0.285}, "r2SCAN": {"vacuum_step_hafnia_less_silica_eV": -0.939, "slab_gap_eV": 1.833, "highest_filled_state_shares": {"O": 0.93, "Si": 0.0, "Hf": 0.03, "Ce": 0.03, "Nb": 0.0}, "lowest_empty_state_shares": {"O": 0.05, "Si": 0.0, "Hf": 0.0, "Ce": 0.95, "Nb": 0.0}, "threshold_shift_V": -0.611, "largest_force_left_eV_per_angstrom": 0.05, "dopants": {"Ce": {"effective_coordination_number": 5.12, "oxygen_bond_angstrom": 2.236, "share_of_its_oxygens_on_Si": 0.21, "share_of_its_oxygens_on_Hf": 0.64}, "Nb": {"effective_coordination_number": 4.15, "oxygen_bond_angstrom": 1.874, "share_of_its_oxygens_on_Si": 0.33, "share_of_its_oxygens_on_Hf": 0.22}}, "Si_O_Si_bridges": 42, "oxygens_on_one_Si": 12, "O_O_bonds": 0}, "structure_from_the_learned_potentials": {"cell_angstrom": [10.5, 10.5, 30.0], "elements": "O O Si O O O O O O O Si O O O Si Si O O Si Si O O Si Si O O Si O Si Si O Si Si Si Si Si O Si Si O Si O Si O O O O O Si O O O O O O Si O O O O O O O Si O O Si O O O O O Hf O O Hf O O O O O Hf Hf Hf O Hf O O O O Hf O O O Hf O O Hf Hf O O O O O O O Hf O O O Hf Hf Hf O O O O O O O O Hf O O O Hf Hf Hf O Hf O Hf O O Hf O O O O Hf Hf Hf O O O O O Ce O Nb O O Ce O Nb Ce Ce O Ce O O O O O O O O O Ce", "tags": "0101110100101101000010010111110001110000000001010000111101111101111110002112122122111122222122111122112112122111211221212211211212222112112212211111111111111111111111111", "positions_angstrom": [[8.918, 8.432, 8.544], [3.462, 0.553, 12.455], [9.775, 1.052, 7.31], [7.816, 10.028, 10.294], [9.422, 8.105, 11.255], [5.609, 0.601, 11.201], [4.837, 8.443, 8.142], [3.014, 6.162, 12.045], [6.283, 1.078, 8.758], [0.777, 1.049, 6.723], [5.956, 7.944, 13.183], [5.702, 6.305, 5.714], [0.57, 0.012, 11.094], [4.86, 6.554, 10.106], [7.134, 6.383, 6.586], [0.729, 10.08, 12.672], [3.78, 4.45, 5.459], [2.109, 9.531, 5.598], [1.842, 8.138, 6.439], [5.511, 2.351, 8.112], [7.502, 8.429, 13.112], [2.535, 3.349, 7.412], [4.111, 5.93, 6.109], [7.937, 3.812, 10.554], [6.579, 3.515, 7.889], [1.81, 8.88, 12.603], [0.454, 1.32, 10.167], [1.008, 4.723, 11.956], [9.057, 8.061, 12.873], [8.368, 8.504, 10.075], [4.159, 5.885, 7.733], [8.142, 3.76, 7.611], [2.794, 3.078, 8.982], [6.789, 1.9, 15.02], [2.557, 4.768, 11.423], [10.301, 3.677, 12.222], [8.94, 2.442, 7.011], [2.239, 0.499, 6.296], [9.228, 8.556, 6.953], [8.087, 7.658, 6.184], [5.133, 6.892, 8.576], [8.111, 5.044, 6.586], [3.501, 2.99, 6.148], [4.367, 2.756, 9.181], [4.866, 2.257, 6.638], [10.198, 3.491, 13.807], [2.849, 6.98, 5.79], [6.626, 4.739, 10.666], [3.508, 9.333, 8.471], [3.264, 0.193, 7.577], [6.653, 6.576, 8.128], [2.259, 8.384, 8.008], [7.202, 7.433, 10.424], [10.428, 2.457, 11.18], [3.112, 2.609, 14.739], [4.357, 10.098, 11.468], [0.204, 7.961, 6.496], [2.499, 4.43, 9.838], [7.581, 2.23, 10.709], [5.923, 6.466, 12.514], [4.94, 8.856, 12.306], [0.867, 0.859, 13.641], [8.663, 4.085, 9.122], [6.88, 0.839, 10.246], [3.618, 9.713, 10.06], [8.863, 4.333, 11.782], [6.208, 6.265, 10.958], [1.854, 1.872, 9.54], [5.772, 2.29, 13.758], [9.102, 10.183, 6.701], [2.8, 1.732, 5.365], [9.939, 0.973, 8.93], [10.324, 8.045, 24.208], [5.08, 0.038, 21.007], [4.981, 2.986, 19.912], [6.824, 2.797, 24.21], [1.527, 5.236, 21.04], [1.577, 4.09, 24.582], [3.324, 1.322, 22.821], [4.749, 8.12, 20.387], [10.322, 9.296, 22.624], [3.324, 2.796, 24.208], [5.852, 6.367, 16.036], [0.006, 9.218, 20.522], [10.152, 2.426, 18.887], [8.843, 4.872, 14.735], [8.574, 1.651, 24.635], [3.324, 6.573, 22.823], [6.825, 6.572, 22.822], [8.572, 9.34, 24.582], [8.574, 5.46, 23.11], [8.533, 10.159, 20.867], [10.325, 6.574, 22.819], [1.573, 1.649, 24.633], [3.317, 9.539, 20.52], [2.991, 10.109, 18.649], [1.805, 8.088, 20.589], [10.34, 3.74, 20.423], [3.324, 8.046, 24.21], [5.074, 1.65, 24.634], [1.563, 0.079, 21.01], [5.512, 7.859, 14.727], [10.323, 1.323, 22.822], [0.13, 5.052, 18.858], [5.903, 1.906, 16.385], [5.075, 6.9, 24.634], [5.372, 3.179, 17.82], [6.823, 9.295, 22.626], [10.323, 4.047, 22.628], [1.757, 5.41, 14.964], [6.623, 9.234, 20.464], [8.583, 1.118, 19.088], [6.825, 8.045, 24.209], [6.992, 5.357, 14.774], [6.47, 4.984, 18.608], [5.07, 4.091, 24.583], [8.57, 4.092, 24.584], [1.952, 7.598, 17.754], [6.824, 1.323, 22.823], [5.144, 5.258, 21.023], [8.576, 6.899, 24.635], [5.074, 0.21, 23.11], [10.041, 7.556, 19.476], [1.756, 2.78, 20.29], [3.324, 4.046, 22.624], [3.338, 3.988, 20.514], [6.966, 3.731, 20.446], [1.573, 0.21, 23.107], [3.284, 5.463, 19.096], [5.074, 5.46, 23.11], [5.073, 9.34, 24.583], [8.572, 0.211, 23.109], [6.824, 4.045, 22.626], [4.72, 4.651, 16.51], [5.176, 6.518, 19.294], [1.572, 9.34, 24.58], [8.565, 2.481, 20.802], [8.558, 5.061, 20.69], [3.324, 9.294, 22.625], [10.324, 2.796, 24.21], [1.429, 6.534, 19.36], [1.573, 5.46, 23.11], [1.573, 6.9, 24.635], [2.648, 8.105, 15.15], [0.921, 2.554, 16.538], [7.236, 0.342, 14.857], [9.912, 9.351, 13.414], [1.508, 1.308, 18.458], [4.468, 9.889, 16.424], [3.971, 2.214, 13.26], [7.065, 7.424, 19.687], [7.163, 2.553, 18.719], [1.689, 7.001, 13.557], [1.414, 10.322, 16.515], [2.724, 9.026, 16.752], [2.41, 4.117, 16.398], [8.612, 6.24, 18.395], [6.96, 10.189, 18.727], [6.467, 9.653, 16.573], [10.337, 10.386, 18.976], [8.907, 0.797, 16.975], [8.097, 2.85, 15.044], [9.586, 6.695, 13.608], [9.253, 5.329, 16.546], [7.399, 7.453, 16.821], [3.333, 2.759, 17.866], [3.473, 3.549, 12.056], [4.828, 7.38, 17.53], [10.045, 1.277, 15.348]]}, "structure_after_r2SCAN": {"cell_angstrom": [10.5, 10.5, 30.0], "elements": "O O Si O O O O O O O Si O O O Si Si O O Si Si O O Si Si O O Si O Si Si O Si Si Si Si Si O Si Si O Si O Si O O O O O Si O O O O O O Si O O O O O O O Si O O Si O O O O O Hf O O Hf O O O O O Hf Hf Hf O Hf O O O O Hf O O O Hf O O Hf Hf O O O O O O O Hf O O O Hf Hf Hf O O O O O O O O Hf O O O Hf Hf Hf O Hf O Hf O O Hf O O O O Hf Hf Hf O O O O O Ce O Nb O O Ce O Nb Ce Ce O Ce O O O O O O O O O Ce", "tags": "0101110100101101000010010111110001110000000001010000111101111101111110002112122122111122222122111122112112122111211221212211211212222112112212211111111111111111111111111", "positions_angstrom": [[8.918, 8.432, 8.544], [3.479, 0.656, 12.417], [9.775, 1.052, 7.31], [7.819, 10.039, 10.294], [9.434, 8.073, 11.198], [5.608, 0.656, 11.192], [4.837, 8.443, 8.142], [2.963, 6.276, 11.916], [6.283, 1.078, 8.758], [0.777, 1.049, 6.723], [6.012, 8.013, 13.159], [5.702, 6.305, 5.714], [0.544, 0.005, 11.051], [4.862, 6.544, 10.102], [7.134, 6.383, 6.586], [0.814, 10.086, 12.609], [3.78, 4.45, 5.459], [2.109, 9.531, 5.598], [1.842, 8.138, 6.439], [5.511, 2.351, 8.112], [7.579, 8.461, 13.095], [2.535, 3.349, 7.412], [4.111, 5.93, 6.109], [7.943, 3.822, 10.559], [6.579, 3.515, 7.889], [2.003, 9.002, 12.481], [0.46, 1.33, 10.152], [1.0, 4.774, 11.901], [9.107, 8.018, 12.812], [8.358, 8.516, 10.06], [4.159, 5.885, 7.733], [8.142, 3.76, 7.611], [2.794, 3.078, 8.982], [6.835, 2.0, 14.937], [2.539, 4.846, 11.362], [10.334, 3.7, 12.2], [8.94, 2.442, 7.011], [2.239, 0.499, 6.296], [9.228, 8.556, 6.953], [8.087, 7.658, 6.184], [5.133, 6.892, 8.576], [8.111, 5.044, 6.586], [3.501, 2.99, 6.148], [4.367, 2.756, 9.181], [4.866, 2.257, 6.638], [10.28, 3.517, 13.789], [2.849, 6.98, 5.79], [6.635, 4.756, 10.688], [3.508, 9.333, 8.471], [3.264, 0.193, 7.577], [6.653, 6.576, 8.128], [2.259, 8.384, 8.008], [7.179, 7.463, 10.412], [10.459, 2.475, 11.168], [3.168, 2.654, 14.662], [4.352, 10.149, 11.461], [0.204, 7.961, 6.496], [2.473, 4.449, 9.791], [7.6, 2.24, 10.703], [5.93, 6.525, 12.512], [5.003, 8.933, 12.293], [0.841, 0.86, 13.582], [8.663, 4.085, 9.122], [6.887, 0.856, 10.246], [3.631, 9.732, 10.053], [8.875, 4.327, 11.789], [6.207, 6.284, 10.96], [1.869, 1.862, 9.535], [5.844, 2.428, 13.678], [9.102, 10.183, 6.701], [2.8, 1.732, 5.365], [9.939, 0.973, 8.93], [10.369, 8.225, 24.12], [5.121, 0.215, 20.918], [5.035, 3.185, 19.813], [6.868, 2.977, 24.122], [1.581, 5.416, 20.951], [1.621, 4.27, 24.494], [3.368, 1.502, 22.732], [4.79, 8.3, 20.286], [10.367, 9.476, 22.536], [3.368, 2.976, 24.12], [5.933, 6.485, 16.01], [0.049, 9.396, 20.435], [10.182, 2.609, 18.818], [8.876, 4.928, 14.679], [8.619, 1.831, 24.546], [3.368, 6.753, 22.734], [6.87, 6.752, 22.734], [8.617, 9.52, 24.494], [8.619, 5.64, 23.021], [8.578, 10.338, 20.778], [10.369, 6.754, 22.73], [1.617, 1.829, 24.544], [3.361, 9.709, 20.44], [3.041, 10.285, 18.567], [1.845, 8.264, 20.511], [10.386, 3.923, 20.338], [3.369, 8.226, 24.121], [5.118, 1.83, 24.546], [1.608, 0.267, 20.903], [5.565, 7.953, 14.7], [10.368, 1.503, 22.734], [0.172, 5.247, 18.791], [5.972, 2.015, 16.314], [5.119, 7.08, 24.546], [5.444, 3.327, 17.736], [6.868, 9.475, 22.538], [10.368, 4.227, 22.54], [1.931, 5.528, 14.811], [6.661, 9.403, 20.392], [8.626, 1.278, 19.003], [6.87, 8.225, 24.121], [7.044, 5.461, 14.742], [6.519, 5.175, 18.454], [5.114, 4.27, 24.495], [8.615, 4.272, 24.496], [2.028, 7.784, 17.679], [6.869, 1.503, 22.734], [5.191, 5.436, 20.93], [8.621, 7.079, 24.546], [5.118, 0.389, 23.021], [10.092, 7.749, 19.364], [1.814, 2.978, 20.179], [3.368, 4.226, 22.536], [3.39, 4.187, 20.434], [7.026, 3.893, 20.375], [1.617, 0.39, 23.019], [3.333, 5.646, 19.006], [5.118, 5.64, 23.022], [5.118, 9.52, 24.494], [8.617, 0.391, 23.021], [6.868, 4.225, 22.538], [4.774, 4.772, 16.409], [5.235, 6.691, 19.222], [1.616, 9.52, 24.492], [8.602, 2.658, 20.744], [8.596, 5.237, 20.575], [3.368, 9.474, 22.537], [10.368, 2.976, 24.122], [1.488, 6.725, 19.276], [1.618, 5.64, 23.022], [1.617, 7.08, 24.546], [2.597, 8.307, 15.067], [0.956, 2.716, 16.483], [7.261, 0.44, 14.747], [10.12, 9.174, 13.362], [1.57, 1.484, 18.421], [4.526, 10.012, 16.345], [4.041, 2.316, 13.177], [7.112, 7.6, 19.604], [7.23, 2.743, 18.636], [1.708, 7.14, 13.461], [1.448, 10.529, 16.462], [2.768, 9.222, 16.662], [2.512, 4.246, 16.284], [8.674, 6.403, 18.314], [6.974, 10.368, 18.663], [6.567, 9.807, 16.52], [10.383, 10.559, 18.889], [8.861, 0.889, 16.914], [8.147, 2.939, 14.984], [9.587, 6.635, 13.524], [9.34, 5.446, 16.455], [7.476, 7.619, 16.762], [3.401, 2.905, 17.766], [3.496, 3.675, 12.018], [4.887, 7.518, 17.446], [10.146, 1.436, 15.334]]}, "run_times": ["melt and quench of 2 cells with the learned potential PET-MAD, 64 runs (169 atoms): 2,095 to 5,695 s each on 4 vCPUs (AMD EPYC, Intel Xeon).", "r²SCAN relaxation, 127 runs (169 atoms): 546 to 6,864 s each on 16 vCPUs (AMD EPYC, Intel Xeon).", "HSE06 single point, 4 runs (169 atoms): 672 to 1,962 s each on 16 vCPUs (AMD EPYC, Intel Xeon).", "r²SCAN relaxation, with no result as it passed its time limit: 21,604 s on 16 vCPUs (Intel Xeon)."]}